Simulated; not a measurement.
{"formula": "Li4SrP2", "space_group": "R-3m", "property": "point defect", "of": {"defect": "V on Li's site", "site": ["Li", "6c", 0, 0, 0.1377]}, "method": {"name": "r²SCAN supercell at one k-point, searched from several starting structures in PBEsol, corrected for its size, and set against HSE06's band edges", "program": "VASP 6.6.1, with our DFT code for the band edges and the permittivity, and pydefect 0.10.1 for the correction", "known_error": "Twenty-nine levels of Ti to Cu, nearly all in tetrahedral semiconductors, were 0.2 eV from measured ones on average, but both in gaps of over 3.5 eV were 0.8 too high; formation energies were 0.5 eV off for Schottky and Frenkel pairs, nearly all in halides, and a like calculation of neutral oxygen vacancies was 0.8 eV off."}, "notes": ["Aligned by the mean electrostatic potential, HSE06's valence-band top lies 0.31 eV below r²SCAN's, and its conduction-band bottom 0.04 eV below r²SCAN's, whose gap is 1.38 eV with the supercell's settings. Unless it is said below, a deep level stays put while those edges move, so its depth changes by that edge's shift.", "Where V has a partly filled d or f shell, its levels are less sure, since r²SCAN misplaces such a shell.", "The remaining notes are on the crystal's structure and ground state.", "The gap in r²SCAN is typically 20 to 30% too narrow, by our tests."], "caution": "Some of these results are doubtful; see the notes after them.", "structure": {"cell": {"a": 4.284, "c": 23.526}, "sites": [["Li", "6c", 0, 0, 0.1377], ["Li", "6c", 0, 0, 0.4298], ["Sr", "3a", 0, 0, 0], ["P", "6c", 0, 0, 0.2458]], "relaxed_in": "r²SCAN", "starting_structure": "a calculated one from the Materials Project"}, "values": {"host_band_gap_eV": 1.65, "stable_charges": [2, 1, 0, -1], "transition_levels": [{"charges": "+2/+1", "above_valence_band_eV": 0.61, "below_conduction_band_eV": 1.04}, {"charges": "+1/0", "above_valence_band_eV": 1.27, "below_conduction_band_eV": 0.38}, {"charges": "0/-1", "above_valence_band_eV": 1.54, "below_conduction_band_eV": 0.11}], "formation_energy_with_fermi_level_at_valence_band_top_eV": {"+4": 0.19, "+3": -0.22, "+2": -0.34, "+1": 0.27, "0": 1.54, "-1": 3.09}, "formation_energy_with_fermi_level_in_mid_gap_eV": 1.1, "growth_for_these_energies": {"favours_the_defect": "most", "chemical_potentials_from_elements_at_0_K_eV": {"V": -0.33, "Li": -0.44}, "in_equilibrium_with": ["solid LiSrP from the Materials Project", "solid V₃P from the Materials Project"]}, "unpaired_electrons": {"+2": 2, "+1": 3, "0": 4, "-1": 5}, "capture_of_a_carrier": {"charge_before": 2, "captures": "electron", "zero_phonon_line_eV": 1.04, "relaxation_energy_eV": 0.4, "mean_phonon_energy_meV": 33, "huang_rhys_factor": 12.3, "classical_barrier_to_nonradiative_capture_eV": 0.25, "emission_peak_if_radiative_eV": 0.63, "emission_width_at_300_K_eV": 0.36}}, "ground_state": {"method": "r²SCAN", "program": "our DFT code", "energy_above_hull_meV_per_atom": 0, "magnetic_order": "none"}, "notes_on_the_results": {"notes": ["Charges from +4 to −2 were calculated, in a supercell of 49 atoms whose images lie 10.2 Å apart. There, at one mean-value k-point, away from Γ, VASP relaxed 37 defect structures with PBEsol, and then, with r²SCAN, the best at each charge that the defect held. A relaxation stops, often at its first step in the second functional, once it is predicted to gain under 4 meV more in the first or 8 meV in the second, and that gain is counted. One that runs out of steps may have up to 50 meV left. The size correction (after Kumagai and Oba) uses a static permittivity of 13.2 to 17.6 by axis. Of two sites it is on the one that is lowest at a charge of +4, by 1.35 eV in PBEsol. Its other charges were started only there, and on another site its levels may differ.", "At a charge of +2, with two unpaired electrons and 91% of the atoms' spin on one V, it has 4 P at 2.40 to 2.51 Å and 6 Li at 2.75 to 2.97 Å, where Li had 4 P at 2.54 to 2.74 Å and 6 Li at 2.66 to 2.82 Å. At a charge of +1, with three unpaired electrons and 92% of the atoms' spin on one V, it has 4 P at 2.41 to 2.65 Å and 6 Li at 2.74 to 2.91 Å, where Li had 4 P at 2.54 to 2.74 Å and 6 Li at 2.66 to 2.82 Å. At a charge of 0, with four unpaired electrons and 88% of the atoms' spin on one V, it has 4 P at 2.46 to 2.76 Å and 6 Li at 2.65 to 2.90 Å, where Li had 4 P at 2.54 to 2.74 Å and 6 Li at 2.66 to 2.82 Å. At a charge of −1, with five unpaired electrons and 85% of the atoms' spin on one V, it has 4 P at 2.52 to 2.77 Å and 6 Li at 2.68 to 2.79 Å, where Li had 4 P at 2.54 to 2.74 Å and 6 Li at 2.66 to 2.82 Å.", "At a charge of +2 the defect can capture an electron from the conduction-band bottom, which frees 1.04 eV. The atoms then move, by 1.8 amu^½ Å in mass-weighted distance, and give 0.40 eV to phonons, so the emission peaks at 0.63 eV. Of that relaxation, 0.17 eV is the correction for the cell's size, mostly for the ions' polarisation beyond it. The motion and its forces are only those within the cell. By the forces that set off that motion, the phonons' mean energy is 33 meV, and so the Huang–Rhys factor is 12. That makes the band 0.27 eV wide at half its height in the cold, and 0.36 eV at 300 K. The two states' parabolas cross 0.25 eV up, which is the classical barrier to capture without light. Any error in HSE06's gap passes into these energies. Stiff modes rule the phonons' mean energy, so the Huang–Rhys factor is a lower bound. This isn't the light of a transition within V's own d or f shells, which wasn't calculated. In our tests in GaN, this method's emission peaks were 0.15 to 0.9 eV too low.", "With the Fermi level at the valence-band top, the formation energy is 7.10 eV at a charge of −2. By these runs that charge is never stable, and in a larger cell the defect may not keep it.", "With the Fermi level less than 0.17 eV above the valence-band top its energy is below zero, so it would form until it had pushed the Fermi level back.", "The size correction reaches 2.7 eV, so the energy at a charge of +4 and +3 is less sure. The level (0/−1) lies so near the conduction-band bottom that the charge −1 may not be stable. Only the nearest neighbours are listed, so longer bonds may be left out."]}, "run_times": {"this_property": ["Our DFT code, r²SCAN single point (7 atoms, 81 k-points): 5 s on 4 vCPUs (AMD EPYC).", "Our DFT code, HSE06 single point with band energies (7 atoms, 196 k-points, bands at 1 k-point): 28 s on 16 vCPUs (Intel Xeon).", "Our DFT code, r²SCAN single point with band energies (7 atoms, 196 k-points, bands at 4 k-points): 3 s on 4 vCPUs (AMD EPYC).", "Our DFT code, r²SCAN DFPT Γ-point phonons, permittivity and Born charges with their ground state (7 atoms, 196 k-points, further k-points of its own for the field's response): 18 s on 16 vCPUs (AMD EPYC).", "pydefect, finite-size charge corrections, 39 runs: 2 to 4 s each on 4 vCPUs, summing to 98 s.", "Its runs, timed or not, include those on the perfect crystal, and any on an element, but not those behind its hull of competing phases."]}}